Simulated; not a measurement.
{"formula": "CrPSe4", "space_group": "C2/m", "property": "effective masses", "method": {"name": "r²SCAN+rVV10 without spin–orbit coupling or phonons, as the bare bands' conductivity masses, averaged over each edge's carriers at 300 K", "program": "The DFT code and BoltzTraP2 26.3.1", "known_error": "We have no test on magnets, whose masses depend strongly on the functional."}, "notes": ["The layers lie in the ab plane.", "A carrier's mass is the harmonic mean over directions.", "The distance to the next band is the least at one k-point, among the states within 0.1 eV of the edge.", "The moments are held in their order, which a real crystal may have lost at 300 K. Another order, even of nearly the same energy, can halve or double a heavy mass.", "The remaining notes are on the crystal's structure and ground state.", "Without a U, the gap in r²SCAN+rVV10 of a compound with moments on an open d shell can be several times too narrow.", "r²SCAN+rVV10 can choose the wrong magnetic order, or give one to a crystal that really has none."], "caution": "Some of these results are doubtful; see the notes after them.", "structure": {"cell": {"a": 11.559, "b": 7.596, "c": 6.42, "beta": 91.39}, "sites": [["Cr", "4g", 0, 0.2457, 0], ["P", "4i", 0.2046, 0, 0.8396], ["Se", "4i", 0.1255, 0, 0.1568], ["Se", "4i", 0.3989, 0, 0.8004], ["Se", "8j", 0.1345, 0.2401, 0.6979]], "relaxed_in": "r²SCAN+rVV10", "starting_structure": "a calculated one, made by putting other elements into a structure from the Materials Project or the Crystallography Open Database and relaxing it with the learned potential PET-OMat"}, "values": {"electron_mass_mₑ": 0.66, "electron_masses_by_direction_mₑ": {"along b": 0.42, "at 7° from the normal to the bc plane": 0.58, "at 7° from c": 2.5}, "electron_mass_within_layers_mₑ": 0.49, "electron_density_of_states_mass_mₑ": 0.74, "effective_density_of_conduction_states_at_300_K_per_cm3": 1.6e+19, "distance_to_the_next_conduction_band_of_its_spin_eV": 0.12, "hole_mass_mₑ": 1.2, "hole_masses_by_direction_mₑ": {"along b": 0.64, "normal to the bc plane": 1.1, "along c": 22}, "hole_mass_within_layers_mₑ": 0.82, "hole_density_of_states_mass_mₑ": 1.5, "effective_density_of_valence_states_at_300_K_per_cm3": 4.7e+19, "distance_to_the_next_valence_band_of_its_spin_eV": 0.04}, "ground_state": {"method": "r²SCAN+rVV10", "program": "dft", "energy_above_hull_meV_per_atom": 0, "magnetic_order": "antiferromagnetic"}, "notes_on_the_results": {"notes": ["The gap of these bands, 0.64 eV, is well under HSE06's, 1.27, but HSE06 can overstate the gaps of such compounds, so either may be the nearer.", "The magnetic cell is twice as large as the crystal's primitive cell. That folds the bands, so the next band can be the same one, brought from another wavevector."]}, "run_times": {"this_property": ["r²SCAN+rVV10 single point with band energies, 6 runs (24 atoms, 98 k-points, spin-polarised): from 24 s (bands at 14 k-points) to 2.3 min (bands at 320 k-points) on 16 vCPUs (AMD EPYC), summing to 8.8 min.", "BoltzTraP2, band interpolation and Boltzmann transport (24 atoms, 14 bands, 352 irreducible k-points): 12 s on 4 vCPUs (AMD EPYC).", "Together these used 2.4 vCPU-hours."]}}